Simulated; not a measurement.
{"formula": "C17H15NO4", "space_group": "P1", "property": "band gap", "method": {"name": "HSE06, without phonons or spin–orbit coupling, but for the values that name the coupling", "program": "dft", "known_error": ""}, "notes": ["HSE06's band edges were sought on its k-mesh, at points where the ground state's bands lie at or near their edges, and where its own levels pointed to a narrower gap. So a place that symmetry doesn't fix is usually taken from those bands, and is only rough.", "Coordinates of k are in the reciprocal axes of the conventional cell."], "structure": {"cell": {"a": 6.147, "b": 7.513, "c": 7.818, "alpha": 69.74, "beta": 87.3, "gamma": 88.88}, "sites": [["C", "1a", 0, 0, 0], ["C", "1a", 0.0355, 0.6569, 0.7414], ["C", "1a", 0.0623, 0.3195, 0.7471], ["C", "1a", 0.0933, 0.4539, 0.8592], ["C", "1a", 0.074, 0.8224, 0.1048], ["C", "1a", 0.1145, 0.9515, 0.4826], ["C", "1a", 0.133, 0.1215, 0.8595], ["C", "1a", 0.1858, 0.7726, 0.5946], ["C", "1a", 0.2548, 0.0715, 0.3513], ["C", "1a", 0.2815, 0.766, 0.0657], ["C", "1a", 0.3399, 0.0589, 0.8233], ["C", "1a", 0.4, 0.716, 0.5719], ["C", "1a", 0.4163, 0.8809, 0.9246], ["C", "1a", 0.4693, 0.0155, 0.332], ["C", "1a", 0.5408, 0.8371, 0.4412], ["C", "1a", 0.78, 0.3574, 0.5171], ["C", "1a", 0.8327, 0.3284, 0.6877], ["H", "1a", 0.1713, 0.3692, 0.6259], ["H", "1a", 0.1971, 0.2086, 0.2647], ["H", "1a", 0.2639, 0.4439, 0.8964], ["H", "1a", 0.4407, 0.149, 0.7104], ["H", "1a", 0.4611, 0.58, 0.6582], ["H", "1a", 0.5804, 0.1127, 0.2329], ["H", "1a", 0.5749, 0.831, 0.8947], ["H", "1a", 0.7074, 0.7924, 0.4278], ["H", "1a", 0.612, 0.3629, 0.4788], ["H", "1a", 0.7058, 0.309, 0.7946], ["H", "1a", 0.8399, 0.4899, -0.0038], ["H", "1a", 0.8382, 0.0452, 0.0281], ["H", "1a", 0.9037, 0.3765, 0.4085], ["H", "1a", 0.9492, 0.9953, 0.5031], ["H", "1a", 0.974, 0.7267, 0.2145], ["O", "1a", 0.2654, 0.5, 0.3241], ["O", "1a", 0.5213, 0.5136, 0.1204], ["O", "1a", 0.8585, 0.7177, 0.7748], ["O", "1a", 0.9605, 0.3994, 0.0198], ["N", "1a", 0.361, 0.5813, 0.177]], "relaxed_in": "r²SCAN+rVV10", "starting_structure": "a measured one from the Crystallography Open Database"}, "values": {"band_gap_eV": 3.5, "gap_type": "indirect, but nearly direct", "valence_top_at": "near k = (−0.47, 0.38, 0.59)", "conduction_bottom_at": "zone-boundary point k = (0.5, 0.5, 0)", "least_direct_gap_eV": 3.52, "least_direct_gap_at": "near k = (0.51, −0.39, 0.25)", "band_gap_with_spin_orbit_eV": 3.5}, "ground_state": {"method": "r²SCAN+rVV10", "program": "dft", "energy_above_hull_meV_per_atom": 306, "band_gap_eV": 2.62, "magnetic_order": "none"}, "notes_on_the_results": {"notes": ["Spin–orbit coupling doesn't change the gap in r²SCAN on this structure, and so is taken not to change HSE06's.", "The remaining notes are on the crystal's structure and ground state.", "Its volume ends 9% smaller than in the measured structure from which it began. The calculation leaves out thermal and zero-point expansion."]}, "run_times": {"this_property": ["HSE06 single point with band energies (37 atoms, 36 k-points, bands at 8 k-points): 39 s on 16 vCPUs (AMD EPYC).", "r²SCAN single point, 2 runs (37 atoms): 9 s (36 k-points) and 18 s (120 k-points) on 16 vCPUs (AMD EPYC).", "r²SCAN single point with band energies, 3 runs (37 atoms, 36 k-points): from 13 s (bands at 30 k-points) to 19 s (bands at 52 k-points) on 16 vCPUs (AMD EPYC), summing to 49 s.", "r²SCAN+SOC single point with band energies (37 atoms, 36 k-points, with a search for the band edges over many further k-points): 86 s on 16 vCPUs (AMD EPYC).", "Together these used 54 vCPU-minutes.", "Of these, the runs added for a study of the band edges with spin–orbit coupling (methods run: r²SCAN, r²SCAN+SOC) used 43 vCPU-minutes.", "A calculation may also rest on runs that weren't added for it."]}}